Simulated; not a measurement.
{"formula": "Rb2Co2PdS4", "space_group": "C2/m", "property": "magnetic ordering temperature, exchange couplings and magnons", "method": {"name": "r²SCAN fit to collinear orders' energies, with a classical Monte Carlo", "program": "The DFT code and UppASD 6.0.2", "known_error": "On insulators in our tests, it came within a quarter of the measured ordering temperature for 8 of 17, and was mostly too high."}, "notes": ["These values belong to the calculated collinear order, which may well not be the real one, and another order would have others.", "The couplings are from the energies of collinear orders, with the relaxed crystal held. 19 runs were made, in cells of up to 18 atoms. The k-meshes have 54 to 108 points.", "The Curie–Weiss temperature is much rougher than an ordering temperature, and can have the wrong sign where couplings compete.", "A coupling's neighbours are the number of such pairs that an atom of its first site has, on average.", "With the same couplings, quantum spins S would have mean-field and Curie–Weiss temperatures (S + 1)/S times as large as these classical ones.", "An element's sites are numbered as they come in the structure.", "The remaining notes are on the crystal's structure and ground state.", "r²SCAN's large moments can open a gap in a chalcogenide or pnictide of Fe, Co or Ni that is really a metal, as FeSe is, though a real gap may also be over twice as wide.", "r²SCAN can choose the wrong magnetic order, or give one to a crystal that really has none."], "caution": "Some of these results are doubtful; see the notes after them.", "values": {"neel_temperature_K": null, "mean_field_temperature_K": 151, "curie_weiss_temperature_K": 147, "model_keeps_the_order": true, "magnon_bandwidth_meV": 147, "fastest_magnon_speed_km_per_s": 4.0, "mean_spins_with_what_they_induce_μB": {"Co1": 1.0, "Co2": 1.0}, "chief_couplings": [{"pair": "Co1–Co2", "distance_Å": 2.85, "neighbours": 2, "spins": "parallel", "J_meV": 18.3}, {"pair": "Co1–Co2", "distance_Å": 5.29, "neighbours": 2, "spins": "opposed", "J_meV": -0.33}, {"pair": "Co1–Co2", "distance_Å": 7.56, "neighbours": 4, "spins": "half opposed", "J_meV": -0.03}, {"pair": "Co1–Co1", "distance_Å": 5.7, "neighbours": 2, "spins": "parallel", "J_meV": 0.7}, {"pair": "Co1–Co1", "distance_Å": 5.91, "neighbours": 2, "spins": "opposed", "J_meV": 0.6}, {"pair": "Co1–Co1", "distance_Å": 6.11, "neighbours": 2, "spins": "opposed", "J_meV": 0.14}, {"pair": "Co2–Co2", "distance_Å": 5.7, "neighbours": 2, "spins": "parallel", "J_meV": 1.2}, {"pair": "Co2–Co2", "distance_Å": 6.11, "neighbours": 2, "spins": "opposed", "J_meV": -0.44}]}, "structure": {"cell": {"a": 6.11, "b": 13.912, "c": 5.702, "beta": 120.06}, "sites": [["Rb", "4g", 0, 0.3374, 0], ["Co", "2a", 0, 0, 0], ["Co", "2c", 0, 0, 0.5], ["Pd", "2d", 0, 0.5, 0.5], ["S", "8j", 0.153, 0.1067, 0.3313]], "relaxed_in": "r²SCAN", "starting_structure": "a calculated one from the Open Quantum Materials Database"}, "ground_state": {"method": "r²SCAN", "program": "dft", "energy_above_hull_meV_per_atom": 35, "magnetic_order": "antiferromagnetic", "kind_of_order_is_decided_in_this_method": false}, "notes_on_the_results": {"notes": ["They are fitted to E = −Σ J e·e over pairs of unit vectors, so a positive J favours parallel spins. There are 9 couplings, out to 7.6 Å, which take in those of longer bonds. Of the couplings, 1 is too small to tell from none, and taken as none. The fit misses the energies by 0.06 meV per spin, where those energies span 37 meV per spin.", "All of one atom's couplings add up to: Co1 +37.2, Co2 +40.6 meV. In such a sum each counts as positive where it favours this order. In the model, parallel spins lie 0.47 meV per spin above this order, with the structure held.", "This order isn't quite stable in the model, but cooling it in UppASD finds nothing that is lower by a thousandth of its energy.", "In a classical Monte Carlo (UppASD) it orders at 18 K, against 151 K in mean field. Its couplings of over a twentieth of the strongest join the spins only into chains. The Monte Carlo's figure then rests on what little holds the order together, and on the shape of the sample that was simulated, so it isn't given as a value. Whether and where the real crystal orders would also depend on quantum fluctuations and on the anisotropy, which is left out.", "The magnons are from linear spin-wave theory without anisotropy. The long waves' speed in the slowest direction couldn't be settled.", "The remaining notes are on the crystal's structure and ground state.", "The magnetic order is undecided, since the lowest states are too close to rank with confidence.", "The gap depends on the order: in r²SCAN and on the same k-points, another state, with a net moment of 2.0 μB per formula unit, has a gap that is 0.26 eV narrower."]}, "run_times": {"this_property": ["r²SCAN single point, 17 runs (18 atoms, spin-polarised): from 9 s to 45 s (both of those: 60 k-points) on 16 vCPUs, summing to 6.5 min.", "r²SCAN single point, 2 runs (9 atoms, 108 k-points, spin-polarised): 40 to 74 s each on 4 vCPUs (Intel Xeon).", "UppASD, classical Heisenberg Monte Carlo temperature scan with the model's ground state and spin waves (4 spins and 26 couplings per cell, supercells of some thousands of spins): 25 s on 16 vCPUs (AMD EPYC).", "Together these used 2.0 vCPU-hours."]}}